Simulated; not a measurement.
{"molecule": "Et2S2", "what": "The cross section and rate for the ionisation of diethyl disulfide by electrons, with its polarisability, in the gas", "formula": "C4H10S2", "smiles": "CCSSCC", "about": "Each species is calculated as one molecule in vacuum, in its lowest form found. Molecules are chosen to fill series, and some have never been made.", "series": ["The ions of sulfides and their oxides, in the gas"], "method": {"structure": "The lowest form found of the neutral, a singlet, from starts that the learned potential OrbMol-v2 proposed. It was relaxed in ωB97X-D3(BJ), in PySCF.", "cross_section": "The binary-encounter-Bethe (BEB) model of Kim and Rudd (Phys. Rev. A 50, 3954), a formula with no fitted constant, on the binding and kinetic energies of Hartree–Fock orbitals from PySCF 2.15.1. Those are in def2-TZVP. The level with the largest share (95%) of the orbital that ωB97X-D3(BJ)'s ion lacks is moved to ωB97M-V's vertical ionisation energy, as is any that lies above that, and the others keep Hartree–Fock's energies, which are often too deep. The rates depend strongly on those levels, so they're rougher than the peak. It's the total over all the ions that a collision gives, but leaves out excitation followed by autoionisation. Orbitals of like energies are listed together. Atoms beyond Ne have that basis uncontracted, and SBKJC core potentials, after Huo and Kim (Chem. Phys. Lett. 319, 576). Ionisation from those cores is left out.", "on_G₀W₀'s_levels": "The same sum, on ωB97X-D3(BJ)'s orbitals in that basis, with their binding energies from PySCF's G₀W₀ (density-fitted, by analytic continuation), and with no level moved. Each estimates a band of the photoelectron spectrum, without spin–orbit coupling, though beyond about 20 eV a real band often breaks up into satellites. Levels that DFT puts deeper than 40 eV only keep DFT's energies, and are marked so. A level's make-up is Löwdin's, in the free atoms' orbitals.", "dipole_and_polarisability": "ωB97M-V without its VV10 term, in PySCF, with all electrons in x2c-TZVPPall and diffuse functions. The polarisability is the electronic part alone, from the dipole in small static fields."}, "checks_against_measurements": ["On 13 measured peak cross sections of main-group molecules (etchants, CO2 and halides of Si, Ga, Ge and Sn), BEB on Hartree–Fock's levels is off by a mean of 1.54 Å² (20.6%), and it misses the limits that were set beforehand (20% in values, 50% in their differences, and 85% of those with the right sign). Its mean signed error is -9.8%, and its largest is 3.71 Å². Its differences between related molecules are 38% off, and 10 of the 11 that are clearly not zero have the right sign. On those 13, BEB on G₀W₀'s levels is off by 22.7%, and misses the limits too. On 7 more (alcohols, oxides of nitrogen and C2H2), which are too few to judge, the two are off by 12.5% and 20.6%, or 16.1% and 19.5% with a rough value for SiMe4.", "The rates, and the cross sections away from the peak, aren't checked.", "On 240 measured photoelectron bands up to 20 eV, of 50 small closed-shell molecules with no metal (matched in order), G₀W₀ is off by a mean of 0.24 eV (1.6%) and at most 1.0 eV, which passes the limit of 3% that was set beforehand. On 58 measured first bands of closed shells, many with heavy atoms, G₀W₀ is off by a mean of 0.15 eV (1.3%) and at most 0.5 eV, which passes the limit of 3% that was set beforehand. Radicals' aren't checked.", "On 16 measured polarisabilities (of hydrides, halides, three metallocenes and OsO4), ωB97M-V is off by a mean of 0.31 Å³ (3.6%), which passes the limit of 6% that was set beforehand, as do its trends. It had no case like this one, so this counts as unchecked."], "vertical_ionisation_energy_eV": {"ωB97M-V": 8.68, "PBE0-D3(BJ)": 8.52, "r²SCAN-D4": 8.42, "B2GP-PLYP-D3(BJ)": 8.61, "CCSD(T)": 8.75}, "Hartree–Fock_orbitals_[binding_eV,kinetic_eV,electrons]": [[9.3, 23.5, 2, "moved to the ionisation energy"], [9.6, 22.9, 2], [11.8, 22.5, 2], [12.6, 26.5, 2], [13.4, 27.1, 2], [13.7, 28.2, 2], [14.1, 26.4, 2], [14.4, 30.7, 2], [15.0, 29.9, 2], [16.0, 24.7, 4], [16.8, 24.4, 2], [17.4, 22.7, 2], [20.6, 24.7, 2], [22.7, 31.3, 2], [24.4, 27.9, 2], [26.6, 27.3, 2], [28.7, 32.2, 2], [30.0, 20.7, 2], [305.9, 435.9, 8]], "BEB_cross_section_Å²": {"10 eV": 0.37, "12 eV": 1.2, "15 eV": 3.02, "20 eV": 7.08, "30 eV": 12.9, "50 eV": 17.4, "70 eV": 18.2, "100 eV": 17.4, "200 eV": 13.5, "500 eV": 7.71, "1000 eV": 4.63}, "its_peak": {"eV": 69, "Å²": 18.2}, "BEB_rate_coefficient_for_Maxwellian_electrons_m³_per_s": {"kT = 2 eV": {"value": 6.3e-16, "with_the_methods'_highest_and_lowest_ionisation_energies": [6.2e-16, 7e-16]}, "kT = 3 eV": {"value": 4.5e-15, "with_the_methods'_highest_and_lowest_ionisation_energies": [4.4e-15, 4.7e-15]}, "kT = 5 eV": {"value": 2.7e-14, "with_the_methods'_highest_and_lowest_ionisation_energies": [2.6e-14, 2.7e-14]}, "kT = 10 eV": {"value": 1.3e-13, "with_the_methods'_highest_and_lowest_ionisation_energies": [1.3e-13, 1.3e-13]}}, "on_G₀W₀'s_levels": {"G₀W₀_levels_[binding_eV,kinetic_eV,electrons,make-up]": [[8.9, 24.1, 2, "84% S 3p"], [9.1, 23.6, 2, "83% S 3p"], [11.2, 23.5, 2, "65% S 3p"], [11.9, 27.3, 2, "45% S 3p, 33% C 2p"], [12.8, 28.2, 4, "48% C 2p, 38% H 1s"], [13.4, 26.5, 2, "48% C 2p, 35% H 1s"], [13.5, 31.3, 2, "69% C 2p, 23% H 1s"], [14.0, 30.2, 2, "66% C 2p"], [15.0, 25.0, 4, "55% C 2p, 22% H 1s"], [15.6, 24.5, 2, "64% C 2p, 27% H 1s"], [16.1, 22.8, 2, "59% C 2p, 25% H 1s"], [18.4, 26.3, 2, "32% S 3s, 26% C 2p"], [20.3, 32.3, 2, "33% C 2s, 31% H 1s"], [21.4, 28.0, 2, "29% C 2s, 24% S 3s"], [23.2, 29.4, 2, "38% C 2s, 24% S 3s"], [24.9, 32.4, 2, "56% C 2s, 23% H 1s"], [25.6, 19.3, 2, "46% S 3s, 28% C 2s"], [279.9, 435.5, 8, "99% C 1s", "DFT's"]], "BEB_cross_section_Å²": {"10 eV": 0.421, "12 eV": 1.34, "15 eV": 3.64, "20 eV": 8.32, "30 eV": 14.8, "50 eV": 19.5, "70 eV": 20.2, "100 eV": 19.2, "200 eV": 14.7, "500 eV": 8.37, "1000 eV": 5.01}, "its_peak": {"eV": 67, "Å²": 20.2}, "BEB_rate_coefficient_for_Maxwellian_electrons_m³_per_s": {"kT = 2 eV": 7.3e-16, "kT = 3 eV": 5.2e-15, "kT = 5 eV": 3.1e-14, "kT = 10 eV": 1.5e-13}, "agreement": "Its first level, at 8.86 eV, is 2% above ωB97M-V's vertical ionisation energy. Its peak is 11% above that on Hartree–Fock's levels, and its rate at kT = 3 eV is 17% above theirs."}, "in_ωB97M-V": {"dipole_moment_D": 2.02, "mean_polarisability_Å³": 14.2}, "atoms_in_ωB97X-D3(BJ)_Å": "C 0.000 0.000 0.000; C -1.225 -0.895 -0.110; S -2.303 -0.853 1.347; S -3.038 1.037 1.308; C -4.472 0.888 0.210; C -5.599 0.037 0.775; H 0.621 -0.288 0.862; H -0.301 1.050 0.132; H 0.615 -0.068 -0.912; H -1.828 -0.651 -0.999; H -0.940 -1.957 -0.196; H -4.795 1.931 0.055; H -4.128 0.511 -0.765; H -5.969 0.456 1.724; H -5.249 -0.988 0.966; H -6.441 -0.015 0.065", "run_times": ["ωB97X-D3(BJ) relaxations of a neutral species, with its vibrations, and its single points in four functionals and with spin–orbit coupling, and its ions at that structure, its Hartree–Fock orbitals and its dipole in small fields, in PySCF (16 atoms): 373 s on 8 vCPUs (AMD EPYC).", "ωB97X-D3(BJ) single points of a neutral and its cation, with the neutral's Hartree–Fock orbitals and G0W0 levels, in PySCF (16 atoms): 90 s on 4 vCPUs (AMD EPYC)."]}